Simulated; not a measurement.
{"material": "amorphous Zr₀.₆La₀.₄O₁.₁N₀.₄₇ on GaN", "family": "amorphous insulators on GaN and silicon carbide", "design": {"channel": "GaN", "host": "Zr", "guest": "La", "share": 0.4, "nitrogen": 0.3}, "what": "one periodic stack of amorphous Zr₀.₆La₀.₄O₁.₁N₀.₄₇ and GaN(0001), with two interfaces", "formula": "Ga120La16Zr24H18N142O48", "method": "Quenched from the melt with the learned potential PET-MAD, and partly relaxed in r²SCAN with the channel's inner planes held. The barriers use this stack's line-up, HSE06 edges for the channel, and dielectric-dependent PBE0 edges for the vibrating glass. The channel is two mirrored halves, whose backs are capped with hydrogen and face each other across a gap.", "check_against_measurements": {"summary": "Barriers for holes were compared with 18 photoemission values from three groups, mostly of simple oxides on GaN. A change of insulator within one group's values was 0.63 eV off, against 1.03 eV for predicting no change, but among the metal oxides alone it was hardly better than predicting no change. Barriers for electrons failed the same check (1.6 eV off, no better than no change), and oxynitrides, the interface's own dipole and the other properties are unchecked.", "properties": {"barrier for holes": {"bar": "missed, with an error in a change of 0.63 eV, where 0.5 was allowed and predicting no change gives 1.03", "least_change_taken_as_resolved": "0.65 eV"}}, "failed": {"barrier for electrons": "an error in a change of 1.63 eV, against a bar of 0.50 and 1.60 for predicting no change"}}, "known_limit": "Against 12 measured cases on GaN and SiC, ten of this method's conduction edges were within about 0.8 eV, as often high as low. MgO's was about 3 eV too low, and that of an oxide of Al and Ti 1.5 eV too high. So a change in the barrier for electrons between insulators was no better than predicting none.", "caveats": ["By our own rule, a cell is partly crystallised if its cations' strongest Bragg peak is over half a perfect crystal's. Glassy ones have 0.15 to 0.4 of it, and some lie between.", "The hybrid's gaps of these glasses can miss those of real films by about 2 eV either way. Silica's is 9.9 eV against a measured 8.9 (Afanas'ev and Stesmans, 2000), and MgO's barriers on GaN are 2.3 eV for holes and 0.1 for electrons, against a measured 1.2 and 2.8 (Supardan and colleagues, 2019)."], "against_photoemission": "This very pair wasn't compared. In the check's ZrO₂ on GaN, the insulator's conduction edge over the channel's valence edge is 0.32 eV below one group's measured value, and the barrier for holes is 0.75 eV above one group's measured value. Nitrogen moves the valence edge, and this design may miss by another amount.", "quench_ps": 13.8, "partly_crystallised": false, "strongest_bragg_peak_of_the_cations": 0.272, "barriers_ev": {"electrons": 1.156, "holes": -0.302}, "r2scan_gap_at_one_k_point_ev": 1.688, "largest_force_left_ev_angstrom": 0.126, "structure_from_learned_potential": {"lattice_angstrom": [[9.567, 5.524, 0.0], [-9.567, 5.524, 0.0], [0.0, 0.0, 46.356]], "sites_fractional": [["Ga", 0.9968, 0.4929, 0.6057], ["Ga", 0.1682, 0.8298, 0.5948], ["Ga", 0.0017, 0.9995, 0.6077], ["Ga", 0.1655, 0.3276, 0.6055], ["Ga", 0.3308, 0.6617, 0.6042], ["Ga", 0.3332, 0.1667, 0.6086], ["Ga", 0.5029, 0.4985, 0.6053], ["Ga", 0.6655, 0.8276, 0.6056], ["Ga", 0.5047, 0.0007, 0.6041], ["Ga", 0.6695, 0.3319, 0.6064], ["Ga", 0.8388, 0.6644, 0.6081], ["Ga", 0.8324, 0.162, 0.605], ["N", 0.1629, 0.6597, 0.5901], ["N", 0.3357, 0.0013, 0.5921], ["N", 0.1676, 0.1612, 0.5924], ["N", 0.3343, 0.4955, 0.5912], ["N", 0.4993, 0.8313, 0.5908], ["N", 0.5003, 0.3287, 0.5927], ["N", 0.672, 0.6635, 0.5925], ["N", 0.8349, 0.9961, 0.5921], ["N", 0.6693, 0.1675, 0.5913], ["N", 0.8321, 0.4982, 0.5917], ["N", 0.0005, 0.8331, 0.592], ["N", 0.9995, 0.3278, 0.5909], ["Ga", 0.1661, 0.6627, 0.5477], ["Ga", 0.3365, 0.0037, 0.5484], ["Ga", 0.1668, 0.1658, 0.5499], ["Ga", 0.3335, 0.4987, 0.5492], ["Ga", 0.5004, 0.833, 0.549], ["Ga", 0.5003, 0.3328, 0.55], ["Ga", 0.6674, 0.666, 0.5498], ["Ga", 0.8337, 0.9997, 0.5497], ["Ga", 0.6681, 0.168, 0.5491], ["Ga", 0.8328, 0.4999, 0.5497], ["Ga", 0.9964, 0.8333, 0.5486], ["Ga", 0.0, 0.3323, 0.5492], ["N", 0.0, 0.5, 0.5354], ["N", 0.1667, 0.8333, 0.5354], ["N", 0.0, 0.0, 0.5354], ["N", 0.1667, 0.3333, 0.5354], ["N", 0.3333, 0.6667, 0.5354], ["N", 0.3333, 0.1667, 0.5354], ["N", 0.5, 0.5, 0.5354], ["N", 0.6667, 0.8333, 0.5354], ["N", 0.5, 0.0, 0.5354], ["N", 0.6667, 0.3333, 0.5354], ["N", 0.8333, 0.6667, 0.5354], ["N", 0.8333, 0.1667, 0.5354], ["Ga", 0.0, 0.5, 0.4932], ["Ga", 0.1667, 0.8333, 0.4932], ["Ga", 0.0, 0.0, 0.4932], ["Ga", 0.1667, 0.3333, 0.4932], ["Ga", 0.3333, 0.6667, 0.4932], ["Ga", 0.3333, 0.1667, 0.4932], ["Ga", 0.5, 0.5, 0.4932], ["Ga", 0.6667, 0.8333, 0.4932], ["Ga", 0.5, 0.0, 0.4932], ["Ga", 0.6667, 0.3333, 0.4932], ["Ga", 0.8333, 0.6667, 0.4932], ["Ga", 0.8333, 0.1667, 0.4932], ["N", 0.1667, 0.6667, 0.4794], ["N", 0.3333, 1.0, 0.4794], ["N", 0.1667, 0.1667, 0.4794], ["N", 0.3333, 0.5, 0.4794], ["N", 0.5, 0.8333, 0.4794], ["N", 0.5, 0.3333, 0.4794], ["N", 0.6667, 0.6667, 0.4794], ["N", 0.8333, 1.0, 0.4794], ["N", 0.6667, 0.1667, 0.4794], ["N", 0.8333, 0.5, 0.4794], ["N", 0.0, 0.8333, 0.4794], ["N", 1.0, 0.3333, 0.4794], ["Ga", 0.1667, 0.6667, 0.4372], ["Ga", 0.3333, 1.0, 0.4372], ["Ga", 0.1667, 0.1667, 0.4372], ["Ga", 0.3333, 0.5, 0.4372], ["Ga", 0.5, 0.8333, 0.4372], ["Ga", 0.5, 0.3333, 0.4372], ["Ga", 0.6667, 0.6667, 0.4372], ["Ga", 0.8333, 1.0, 0.4372], ["Ga", 0.6667, 0.1667, 0.4372], ["Ga", 0.8333, 0.5, 0.4372], ["Ga", 0.0, 0.8333, 0.4372], ["Ga", 1.0, 0.3333, 0.4372], ["N", 0.0, 0.5, 0.4234], ["N", 0.1667, 0.8333, 0.4234], ["N", 0.0, 0.0, 0.4234], ["N", 0.1667, 0.3333, 0.4234], ["N", 0.3333, 0.6667, 0.4234], ["N", 0.3333, 0.1667, 0.4234], ["N", 0.5, 0.5, 0.4234], ["N", 0.6667, 0.8333, 0.4234], ["N", 0.5, 0.0, 0.4234], ["N", 0.6667, 0.3333, 0.4234], ["N", 0.8333, 0.6667, 0.4234], ["N", 0.8333, 0.1667, 0.4234], ["Ga", 0.0, 0.5, 0.3812], ["Ga", 0.1667, 0.8333, 0.3812], ["Ga", 0.0, 0.0, 0.3812], ["Ga", 0.1667, 0.3333, 0.3812], ["Ga", 0.3333, 0.6667, 0.3812], ["Ga", 0.3333, 0.1667, 0.3812], ["Ga", 0.5, 0.5, 0.3812], ["Ga", 0.6667, 0.8333, 0.3812], ["Ga", 0.5, 0.0, 0.3812], ["Ga", 0.6667, 0.3333, 0.3812], ["Ga", 0.8333, 0.6667, 0.3812], ["Ga", 0.8333, 0.1667, 0.3812], ["N", 0.1667, 0.6667, 0.3673], ["N", 0.3333, 1.0, 0.3673], ["N", 0.1667, 0.1667, 0.3673], ["N", 0.3333, 0.5, 0.3673], ["N", 0.5, 0.8333, 0.3673], ["N", 0.5, 0.3333, 0.3673], ["N", 0.6667, 0.6667, 0.3673], ["N", 0.8333, 1.0, 0.3673], ["N", 0.6667, 0.1667, 0.3673], ["N", 0.8333, 0.5, 0.3673], ["N", 0.0, 0.8333, 0.3673], ["N", 1.0, 0.3333, 0.3673], ["H", 0.3333, 1.0, 0.3453], ["H", 0.1667, 0.1667, 0.3453], ["H", 0.3333, 0.5, 0.3453], ["H", 0.5, 0.8333, 0.3453], ["H", 0.6667, 0.6667, 0.3453], ["H", 0.6667, 0.1667, 0.3453], ["H", 0.8333, 0.5, 0.3453], ["H", 0.0, 0.8333, 0.3453], ["H", 1.0, 0.3333, 0.3453], ["Ga", 0.9835, 0.4929, 0.0008], ["Ga", 0.1628, 0.832, 0.9953], ["Ga", 0.0063, 0.0159, 0.9962], ["Ga", 0.1691, 0.3463, 0.0007], ["Ga", 0.34, 0.6763, 0.9999], ["Ga", 0.3305, 0.1643, 0.9991], ["Ga", 0.4938, 0.4996, 0.9979], ["Ga", 0.671, 0.835, 0.9998], ["Ga", 0.5064, 0.01, 0.9993], ["Ga", 0.6585, 0.3377, 1.0], ["Ga", 0.8375, 0.676, 0.0126], ["Ga", 0.8362, 0.1675, 0.9991], ["N", 0.1606, 0.6641, 0.0115], ["N", 0.3301, 0.9959, 0.0124], ["N", 0.1694, 0.1759, 0.0131], ["N", 0.337, 0.5094, 0.0143], ["N", 0.5077, 0.8425, 0.0133], ["N", 0.4929, 0.3335, 0.014], ["N", 0.6636, 0.6661, 0.0146], ["N", 0.8364, 0.0021, 0.0132], ["N", 0.6734, 0.1774, 0.0132], ["N", 0.8255, 0.5017, 0.0158], ["N", 0.0054, 0.8455, 0.0129], ["N", 0.9965, 0.3342, 0.0142], ["Ga", 0.1662, 0.6667, 0.0548], ["Ga", 0.3332, 0.9996, 0.055], ["Ga", 0.1676, 0.1682, 0.0554], ["Ga", 0.3339, 0.5011, 0.056], ["Ga", 0.501, 0.8349, 0.0557], ["Ga", 0.4986, 0.3332, 0.0558], ["Ga", 0.662, 0.6659, 0.0573], ["Ga", 0.8344, 0.0005, 0.0555], ["Ga", 0.6679, 0.1678, 0.0556], ["Ga", 0.8322, 0.4967, 0.058], ["Ga", 0.0062, 0.84, 0.0566], ["Ga", 0.9995, 0.3327, 0.0562], ["N", 0.0, 0.5, 0.0698], ["N", 0.1667, 0.8333, 0.0698], ["N", 0.0, 0.0, 0.0698], ["N", 0.1667, 0.3333, 0.0698], ["N", 0.3333, 0.6667, 0.0698], ["N", 0.3333, 0.1667, 0.0698], ["N", 0.5, 0.5, 0.0698], ["N", 0.6667, 0.8333, 0.0698], ["N", 0.5, 0.0, 0.0698], ["N", 0.6667, 0.3333, 0.0698], ["N", 0.8333, 0.6667, 0.0698], ["N", 0.8333, 0.1667, 0.0698], ["Ga", 0.0, 0.5, 0.1121], ["Ga", 0.1667, 0.8333, 0.1121], ["Ga", 0.0, 0.0, 0.1121], ["Ga", 0.1667, 0.3333, 0.1121], ["Ga", 0.3333, 0.6667, 0.1121], ["Ga", 0.3333, 0.1667, 0.1121], ["Ga", 0.5, 0.5, 0.1121], ["Ga", 0.6667, 0.8333, 0.1121], ["Ga", 0.5, 0.0, 0.1121], ["Ga", 0.6667, 0.3333, 0.1121], ["Ga", 0.8333, 0.6667, 0.1121], ["Ga", 0.8333, 0.1667, 0.1121], ["N", 0.1667, 0.6667, 0.1259], ["N", 0.3333, 1.0, 0.1259], ["N", 0.1667, 0.1667, 0.1259], ["N", 0.3333, 0.5, 0.1259], ["N", 0.5, 0.8333, 0.1259], ["N", 0.5, 0.3333, 0.1259], ["N", 0.6667, 0.6667, 0.1259], ["N", 0.8333, 1.0, 0.1259], ["N", 0.6667, 0.1667, 0.1259], ["N", 0.8333, 0.5, 0.1259], ["N", 0.0, 0.8333, 0.1259], ["N", 1.0, 0.3333, 0.1259], ["Ga", 0.1667, 0.6667, 0.1681], ["Ga", 0.3333, 1.0, 0.1681], ["Ga", 0.1667, 0.1667, 0.1681], ["Ga", 0.3333, 0.5, 0.1681], ["Ga", 0.5, 0.8333, 0.1681], ["Ga", 0.5, 0.3333, 0.1681], ["Ga", 0.6667, 0.6667, 0.1681], ["Ga", 0.8333, 1.0, 0.1681], ["Ga", 0.6667, 0.1667, 0.1681], ["Ga", 0.8333, 0.5, 0.1681], ["Ga", 0.0, 0.8333, 0.1681], ["Ga", 1.0, 0.3333, 0.1681], ["N", 0.0, 0.5, 0.1819], ["N", 0.1667, 0.8333, 0.1819], ["N", 0.0, 0.0, 0.1819], ["N", 0.1667, 0.3333, 0.1819], ["N", 0.3333, 0.6667, 0.1819], ["N", 0.3333, 0.1667, 0.1819], ["N", 0.5, 0.5, 0.1819], ["N", 0.6667, 0.8333, 0.1819], ["N", 0.5, 0.0, 0.1819], ["N", 0.6667, 0.3333, 0.1819], ["N", 0.8333, 0.6667, 0.1819], ["N", 0.8333, 0.1667, 0.1819], ["Ga", 0.0, 0.5, 0.2241], ["Ga", 0.1667, 0.8333, 0.2241], ["Ga", 0.0, 0.0, 0.2241], ["Ga", 0.1667, 0.3333, 0.2241], ["Ga", 0.3333, 0.6667, 0.2241], ["Ga", 0.3333, 0.1667, 0.2241], ["Ga", 0.5, 0.5, 0.2241], ["Ga", 0.6667, 0.8333, 0.2241], ["Ga", 0.5, 0.0, 0.2241], ["Ga", 0.6667, 0.3333, 0.2241], ["Ga", 0.8333, 0.6667, 0.2241], ["Ga", 0.8333, 0.1667, 0.2241], ["N", 0.1667, 0.6667, 0.2379], ["N", 0.3333, 1.0, 0.2379], ["N", 0.1667, 0.1667, 0.2379], ["N", 0.3333, 0.5, 0.2379], ["N", 0.5, 0.8333, 0.2379], ["N", 0.5, 0.3333, 0.2379], ["N", 0.6667, 0.6667, 0.2379], ["N", 0.8333, 1.0, 0.2379], ["N", 0.6667, 0.1667, 0.2379], ["N", 0.8333, 0.5, 0.2379], ["N", 0.0, 0.8333, 0.2379], ["N", 1.0, 0.3333, 0.2379], ["H", 0.3333, 1.0, 0.2599], ["H", 0.1667, 0.1667, 0.2599], ["H", 0.3333, 0.5, 0.2599], ["H", 0.5, 0.8333, 0.2599], ["H", 0.6667, 0.6667, 0.2599], ["H", 0.6667, 0.1667, 0.2599], ["H", 0.8333, 0.5, 0.2599], ["H", 0.0, 0.8333, 0.2599], ["H", 1.0, 0.3333, 0.2599], ["O", 0.5251, 0.2416, 0.9029], ["O", 0.312, 0.7222, 0.9034], ["Zr", 0.536, 0.6984, 0.8212], ["La", 0.5927, 0.0269, 0.8652], ["Zr", 0.4856, 0.8295, 0.663], ["Zr", 0.2527, 0.6588, 0.7118], ["O", 0.4655, 0.5226, 0.8557], ["N", 0.8728, 0.809, 0.7641], ["La", 0.5002, 0.6933, 0.9253], ["La", 0.8453, 0.883, 0.859], ["Zr", 0.4997, 0.3248, 0.6734], ["O", 0.1513, 0.4503, 0.6952], ["N", 0.2032, 0.9922, 0.8964], ["O", 0.4969, 0.5117, 0.7961], ["N", 0.6831, 0.4822, 0.6984], ["O", 0.2678, 0.2689, 0.7888], ["O", 0.6868, 0.431, 0.8409], ["O", 0.6499, 0.9823, 0.6939], ["N", 0.288, 0.3042, 0.9066], ["Zr", 0.2892, 0.6783, 0.7804], ["Zr", 0.3644, 0.4115, 0.7487], ["N", 0.2504, 0.5271, 0.7509], ["N", 0.8257, 0.3224, 0.7], ["La", 0.1374, 0.8444, 0.6648], ["La", 0.4504, 0.1863, 0.7946], ["La", 0.166, 0.1605, 0.6916], ["O", 0.6646, 0.3256, 0.6478], ["N", 0.507, 0.5137, 0.9574], ["O", 0.0614, 0.387, 0.907], ["O", 0.7021, 0.8123, 0.9605], ["N", 0.6336, 0.9456, 0.9133], ["N", 0.5775, 0.6221, 0.7428], ["Zr", 0.9476, 0.2514, 0.8695], ["Zr", 0.1129, 0.2541, 0.9297], ["La", 0.1337, 0.5817, 0.9408], ["O", 0.8195, 0.1451, 0.6462], ["O", 0.508, 0.3367, 0.7542], ["N", 0.1584, 0.3176, 0.6463], ["Zr", 0.6605, 0.156, 0.6766], ["La", 0.7492, 0.6115, 0.9468], ["O", 0.5375, 0.056, 0.9609], ["O", 0.3321, 0.1551, 0.9589], ["O", 0.6045, 0.8289, 0.8549], ["N", 0.3223, 0.6592, 0.6443], ["N", 0.515, 0.1773, 0.7024], ["Zr", 0.321, 0.4907, 0.6645], ["Zr", 0.5483, 0.3982, 0.8698], ["O", 0.8182, 0.1017, 0.8389], ["O", 0.574, 0.0978, 0.8193], ["Zr", 0.3422, 0.9909, 0.7256], ["N", 0.3099, 0.5847, 0.8199], ["N", 0.9782, 0.1032, 0.8955], ["O", 0.1637, 0.2366, 0.7389], ["Zr", 0.3178, 0.3938, 0.8226], ["Zr", 0.7598, 0.1477, 0.7967], ["O", 0.3335, 0.8543, 0.6889], ["La", 0.3718, 0.946, 0.9285], ["N", 0.657, 0.8255, 0.6458], ["O", 0.921, 0.4703, 0.9621], ["N", 0.3933, 0.3997, 0.7001], ["Zr", 0.6066, 0.6176, 0.7015], ["Zr", 0.0674, 0.9263, 0.9297], ["Zr", 0.9918, 0.3195, 0.667], ["O", 0.9075, 0.3409, 0.7917], ["La", 0.6878, 0.8899, 0.7439], ["O", 0.8452, 0.1508, 0.9584], ["O", 0.8024, 0.5133, 0.7629], ["O", 0.6421, 0.3642, 0.96], ["Zr", 0.1891, 0.1395, 0.8726], ["Zr", 0.8126, 0.9812, 0.9322], ["O", 0.2745, 0.0266, 0.7655], ["O", 0.9519, 0.1439, 0.6958], ["O", 0.6428, 0.1814, 0.7626], ["O", 0.6245, 0.5222, 0.9062], ["La", 0.025, 0.7359, 0.7474], ["N", 0.289, 0.7969, 0.7443], ["N", 0.028, 0.0541, 0.9555], ["O", 0.7355, 0.7236, 0.818], ["O", 0.3356, 0.163, 0.6491], ["O", 0.4932, 0.4834, 0.6459], ["O", 0.8868, 0.6735, 0.6473], ["O", 0.1518, 0.3102, 0.851], ["O", 0.5183, 0.8029, 0.7864], ["La", 0.2335, 0.5538, 0.868], ["O", 0.8624, 0.8174, 0.9146], ["O", 0.5171, 0.014, 0.6441], ["N", 0.1616, 0.9515, 0.7073], ["O", 0.4418, 0.6772, 0.696], ["La", 0.9101, 0.5139, 0.8179], ["O", 0.9999, 0.9828, 0.6487], ["Zr", 0.4473, 0.3238, 0.9348], ["Zr", 0.8632, 0.513, 0.6745], ["La", 0.0503, 0.0433, 0.7827], ["O", 0.3708, 0.248, 0.845], ["O", 0.0548, 0.0178, 0.8373], ["La", 0.0022, 0.3094, 0.7418], ["O", 0.36, 0.7123, 0.9605], ["O", 0.1021, 0.6694, 0.7903], ["O", 0.7754, 0.8207, 0.7024], ["O", 0.1653, 0.3942, 0.9623], ["O", 0.0469, 0.6464, 0.6988], ["O", 0.7693, 0.2264, 0.8851], ["N", 0.8617, 0.0841, 0.7691], ["La", 0.7313, 0.2479, 0.9339], ["Zr", 0.7039, 0.621, 0.776], ["N", 0.972, 0.4663, 0.6451], ["Zr", 0.6697, 0.3358, 0.7331], ["Zr", 0.821, 0.9586, 0.6702], ["N", 0.1389, 0.8156, 0.9539], ["O", 0.0062, 0.4561, 0.854]]}, "structure_after_r2scan": {"lattice_angstrom": [[9.567, 5.524, 0.0], [-9.567, 5.524, 0.0], [0.0, 0.0, 46.356]], "sites_fractional": [["Ga", 0.9961, 0.4915, 0.6064], ["Ga", 0.1676, 0.8286, 0.595], ["Ga", 0.0022, 0.9989, 0.6077], ["Ga", 0.1663, 0.3271, 0.606], ["Ga", 0.3315, 0.6608, 0.6046], ["Ga", 0.3332, 0.1656, 0.6089], ["Ga", 0.5035, 0.4972, 0.6054], ["Ga", 0.6664, 0.8272, 0.6059], ["Ga", 0.505, 0.9998, 0.6043], ["Ga", 0.6694, 0.3305, 0.6067], ["Ga", 0.8394, 0.6634, 0.6085], ["Ga", 0.8329, 0.1611, 0.6053], ["N", 0.1629, 0.6589, 0.5904], ["N", 0.3355, 0.0001, 0.5921], ["N", 0.1681, 0.1606, 0.5923], ["N", 0.3351, 0.4947, 0.5911], ["N", 0.5, 0.8308, 0.5907], ["N", 0.5004, 0.3272, 0.5926], ["N", 0.6726, 0.6625, 0.5924], ["N", 0.8358, 0.9958, 0.592], ["N", 0.6698, 0.1665, 0.5913], ["N", 0.8321, 0.4971, 0.5918], ["N", 0.0003, 0.8322, 0.5918], ["N", 0.9999, 0.3272, 0.5911], ["Ga", 0.1659, 0.6624, 0.5481], ["Ga", 0.3366, 0.0037, 0.5488], ["Ga", 0.1669, 0.166, 0.5502], ["Ga", 0.3335, 0.4985, 0.5495], ["Ga", 0.5005, 0.833, 0.5493], ["Ga", 0.5003, 0.3326, 0.5503], ["Ga", 0.6675, 0.6659, 0.5501], ["Ga", 0.8337, 0.9998, 0.5499], ["Ga", 0.6683, 0.168, 0.5494], ["Ga", 0.8327, 0.4997, 0.5501], ["Ga", 0.9963, 0.8333, 0.5489], ["Ga", 0.0001, 0.3322, 0.5496], ["N", 0.0, 0.5, 0.5354], ["N", 0.1667, 0.8333, 0.5354], ["N", 0.0, 0.0, 0.5354], ["N", 0.1667, 0.3333, 0.5354], ["N", 0.3333, 0.6667, 0.5354], ["N", 0.3333, 0.1667, 0.5354], ["N", 0.5, 0.5, 0.5354], ["N", 0.6667, 0.8333, 0.5354], ["N", 0.5, 0.0, 0.5354], ["N", 0.6667, 0.3333, 0.5354], ["N", 0.8333, 0.6667, 0.5354], ["N", 0.8333, 0.1667, 0.5354], ["Ga", 0.0, 0.5, 0.4932], ["Ga", 0.1667, 0.8333, 0.4932], ["Ga", 0.0, 0.0, 0.4932], ["Ga", 0.1667, 0.3333, 0.4932], ["Ga", 0.3333, 0.6667, 0.4932], ["Ga", 0.3333, 0.1667, 0.4932], ["Ga", 0.5, 0.5, 0.4932], ["Ga", 0.6667, 0.8333, 0.4932], ["Ga", 0.5, 0.0, 0.4932], ["Ga", 0.6667, 0.3333, 0.4932], ["Ga", 0.8333, 0.6667, 0.4932], ["Ga", 0.8333, 0.1667, 0.4932], ["N", 0.1667, 0.6667, 0.4794], ["N", 0.3333, 1.0, 0.4794], ["N", 0.1667, 0.1667, 0.4794], ["N", 0.3333, 0.5, 0.4794], ["N", 0.5, 0.8333, 0.4794], ["N", 0.5, 0.3333, 0.4794], ["N", 0.6667, 0.6667, 0.4794], ["N", 0.8333, 1.0, 0.4794], ["N", 0.6667, 0.1667, 0.4794], ["N", 0.8333, 0.5, 0.4794], ["N", 0.0, 0.8333, 0.4794], ["N", 1.0, 0.3333, 0.4794], ["Ga", 0.1667, 0.6667, 0.4372], ["Ga", 0.3333, 1.0, 0.4372], ["Ga", 0.1667, 0.1667, 0.4372], ["Ga", 0.3333, 0.5, 0.4372], ["Ga", 0.5, 0.8333, 0.4372], ["Ga", 0.5, 0.3333, 0.4372], ["Ga", 0.6667, 0.6667, 0.4372], ["Ga", 0.8333, 1.0, 0.4372], ["Ga", 0.6667, 0.1667, 0.4372], ["Ga", 0.8333, 0.5, 0.4372], ["Ga", 0.0, 0.8333, 0.4372], ["Ga", 1.0, 0.3333, 0.4372], ["N", 0.0, 0.5, 0.4234], ["N", 0.1667, 0.8333, 0.4234], ["N", 0.0, 0.0, 0.4234], ["N", 0.1667, 0.3333, 0.4234], ["N", 0.3333, 0.6667, 0.4234], ["N", 0.3333, 0.1667, 0.4234], ["N", 0.5, 0.5, 0.4234], ["N", 0.6667, 0.8333, 0.4234], ["N", 0.5, 0.0, 0.4234], ["N", 0.6667, 0.3333, 0.4234], ["N", 0.8333, 0.6667, 0.4234], ["N", 0.8333, 0.1667, 0.4234], ["Ga", 0.0, 0.5, 0.3812], ["Ga", 0.1667, 0.8333, 0.3812], ["Ga", 0.0, 0.0, 0.3812], ["Ga", 0.1667, 0.3333, 0.3812], ["Ga", 0.3333, 0.6667, 0.3812], ["Ga", 0.3333, 0.1667, 0.3812], ["Ga", 0.5, 0.5, 0.3812], ["Ga", 0.6667, 0.8333, 0.3812], ["Ga", 0.5, 0.0, 0.3812], ["Ga", 0.6667, 0.3333, 0.3812], ["Ga", 0.8333, 0.6667, 0.3812], ["Ga", 0.8333, 0.1667, 0.3812], ["N", 0.1667, 0.6667, 0.3673], ["N", 0.3333, 1.0, 0.3673], ["N", 0.1667, 0.1667, 0.3673], ["N", 0.3333, 0.5, 0.3673], ["N", 0.5, 0.8333, 0.3673], ["N", 0.5, 0.3333, 0.3673], ["N", 0.6667, 0.6667, 0.3673], ["N", 0.8333, 1.0, 0.3673], ["N", 0.6667, 0.1667, 0.3673], ["N", 0.8333, 0.5, 0.3673], ["N", 0.0, 0.8333, 0.3673], ["N", 1.0, 0.3333, 0.3673], ["H", 0.3333, 1.0, 0.3453], ["H", 0.1667, 0.1667, 0.3453], ["H", 0.3333, 0.5, 0.3453], ["H", 0.5, 0.8333, 0.3453], ["H", 0.6667, 0.6667, 0.3453], ["H", 0.6667, 0.1667, 0.3453], ["H", 0.8333, 0.5, 0.3453], ["H", 0.0, 0.8333, 0.3453], ["H", 1.0, 0.3333, 0.3453], ["Ga", 0.983, 0.4939, 0.0003], ["Ga", 0.1623, 0.8322, 0.9948], ["Ga", 0.0058, 0.016, 0.9961], ["Ga", 0.1681, 0.3451, 0.0003], ["Ga", 0.3388, 0.6749, 0.0003], ["Ga", 0.3299, 0.1657, 0.9991], ["Ga", 0.4947, 0.4998, 0.9965], ["Ga", 0.6711, 0.8362, 1.0], ["Ga", 0.5036, 0.0085, 0.9989], ["Ga", 0.6573, 0.3356, 0.0003], ["Ga", 0.8361, 0.6755, 0.0121], ["Ga", 0.8348, 0.1674, 0.9996], ["N", 0.1601, 0.6641, 0.0116], ["N", 0.329, 0.9967, 0.0125], ["N", 0.1686, 0.176, 0.0134], ["N", 0.3374, 0.5084, 0.014], ["N", 0.5068, 0.8423, 0.0135], ["N", 0.4928, 0.3341, 0.0141], ["N", 0.6629, 0.6665, 0.0145], ["N", 0.8362, 0.0027, 0.0136], ["N", 0.6711, 0.1753, 0.0135], ["N", 0.8249, 0.5015, 0.0158], ["N", 0.0043, 0.8447, 0.0129], ["N", 0.9962, 0.3353, 0.0141], ["Ga", 0.1659, 0.6668, 0.0546], ["Ga", 0.3329, 0.9996, 0.0547], ["Ga", 0.1675, 0.1684, 0.0552], ["Ga", 0.334, 0.5009, 0.0556], ["Ga", 0.501, 0.8352, 0.0556], ["Ga", 0.4982, 0.3334, 0.0555], ["Ga", 0.6617, 0.6658, 0.0569], ["Ga", 0.8345, 0.0007, 0.0554], ["Ga", 0.6675, 0.1675, 0.0555], ["Ga", 0.8322, 0.4969, 0.0577], ["Ga", 0.006, 0.84, 0.0562], ["Ga", 0.9995, 0.3329, 0.0559], ["N", 0.0, 0.5, 0.0698], ["N", 0.1667, 0.8333, 0.0698], ["N", 0.0, 0.0, 0.0698], ["N", 0.1667, 0.3333, 0.0698], ["N", 0.3333, 0.6667, 0.0698], ["N", 0.3333, 0.1667, 0.0698], ["N", 0.5, 0.5, 0.0698], ["N", 0.6667, 0.8333, 0.0698], ["N", 0.5, 0.0, 0.0698], ["N", 0.6667, 0.3333, 0.0698], ["N", 0.8333, 0.6667, 0.0698], ["N", 0.8333, 0.1667, 0.0698], ["Ga", 0.0, 0.5, 0.1121], ["Ga", 0.1667, 0.8333, 0.1121], ["Ga", 0.0, 0.0, 0.1121], ["Ga", 0.1667, 0.3333, 0.1121], ["Ga", 0.3333, 0.6667, 0.1121], ["Ga", 0.3333, 0.1667, 0.1121], ["Ga", 0.5, 0.5, 0.1121], ["Ga", 0.6667, 0.8333, 0.1121], ["Ga", 0.5, 0.0, 0.1121], ["Ga", 0.6667, 0.3333, 0.1121], ["Ga", 0.8333, 0.6667, 0.1121], ["Ga", 0.8333, 0.1667, 0.1121], ["N", 0.1667, 0.6667, 0.1259], ["N", 0.3333, 1.0, 0.1259], ["N", 0.1667, 0.1667, 0.1259], ["N", 0.3333, 0.5, 0.1259], ["N", 0.5, 0.8333, 0.1259], ["N", 0.5, 0.3333, 0.1259], ["N", 0.6667, 0.6667, 0.1259], ["N", 0.8333, 1.0, 0.1259], ["N", 0.6667, 0.1667, 0.1259], ["N", 0.8333, 0.5, 0.1259], ["N", 0.0, 0.8333, 0.1259], ["N", 1.0, 0.3333, 0.1259], ["Ga", 0.1667, 0.6667, 0.1681], ["Ga", 0.3333, 1.0, 0.1681], ["Ga", 0.1667, 0.1667, 0.1681], ["Ga", 0.3333, 0.5, 0.1681], ["Ga", 0.5, 0.8333, 0.1681], ["Ga", 0.5, 0.3333, 0.1681], ["Ga", 0.6667, 0.6667, 0.1681], ["Ga", 0.8333, 1.0, 0.1681], ["Ga", 0.6667, 0.1667, 0.1681], ["Ga", 0.8333, 0.5, 0.1681], ["Ga", 0.0, 0.8333, 0.1681], ["Ga", 1.0, 0.3333, 0.1681], ["N", 0.0, 0.5, 0.1819], ["N", 0.1667, 0.8333, 0.1819], ["N", 0.0, 0.0, 0.1819], ["N", 0.1667, 0.3333, 0.1819], ["N", 0.3333, 0.6667, 0.1819], ["N", 0.3333, 0.1667, 0.1819], ["N", 0.5, 0.5, 0.1819], ["N", 0.6667, 0.8333, 0.1819], ["N", 0.5, 0.0, 0.1819], ["N", 0.6667, 0.3333, 0.1819], ["N", 0.8333, 0.6667, 0.1819], ["N", 0.8333, 0.1667, 0.1819], ["Ga", 0.0, 0.5, 0.2241], ["Ga", 0.1667, 0.8333, 0.2241], ["Ga", 0.0, 0.0, 0.2241], ["Ga", 0.1667, 0.3333, 0.2241], ["Ga", 0.3333, 0.6667, 0.2241], ["Ga", 0.3333, 0.1667, 0.2241], ["Ga", 0.5, 0.5, 0.2241], ["Ga", 0.6667, 0.8333, 0.2241], ["Ga", 0.5, 0.0, 0.2241], ["Ga", 0.6667, 0.3333, 0.2241], ["Ga", 0.8333, 0.6667, 0.2241], ["Ga", 0.8333, 0.1667, 0.2241], ["N", 0.1667, 0.6667, 0.2379], ["N", 0.3333, 1.0, 0.2379], ["N", 0.1667, 0.1667, 0.2379], ["N", 0.3333, 0.5, 0.2379], ["N", 0.5, 0.8333, 0.2379], ["N", 0.5, 0.3333, 0.2379], ["N", 0.6667, 0.6667, 0.2379], ["N", 0.8333, 1.0, 0.2379], ["N", 0.6667, 0.1667, 0.2379], ["N", 0.8333, 0.5, 0.2379], ["N", 0.0, 0.8333, 0.2379], ["N", 1.0, 0.3333, 0.2379], ["H", 0.3333, 1.0, 0.2599], ["H", 0.1667, 0.1667, 0.2599], ["H", 0.3333, 0.5, 0.2599], ["H", 0.5, 0.8333, 0.2599], ["H", 0.6667, 0.6667, 0.2599], ["H", 0.6667, 0.1667, 0.2599], ["H", 0.8333, 0.5, 0.2599], ["H", 0.0, 0.8333, 0.2599], ["H", 1.0, 0.3333, 0.2599], ["O", 0.5123, 0.2054, 0.9028], ["O", 0.3136, 0.7255, 0.9037], ["Zr", 0.5451, 0.6955, 0.8214], ["La", 0.6028, 0.033, 0.8649], ["Zr", 0.4879, 0.8278, 0.6631], ["Zr", 0.259, 0.6568, 0.7128], ["O", 0.4825, 0.5111, 0.8552], ["N", 0.8802, 0.8101, 0.7647], ["La", 0.5051, 0.7082, 0.9263], ["La", 0.8447, 0.8833, 0.8601], ["Zr", 0.5015, 0.3221, 0.6735], ["O", 0.1557, 0.4479, 0.6952], ["N", 0.1904, 0.9805, 0.8961], ["O", 0.5032, 0.5071, 0.7956], ["N", 0.6851, 0.479, 0.6977], ["O", 0.2741, 0.2675, 0.7887], ["O", 0.6826, 0.4014, 0.838], ["O", 0.6526, 0.9797, 0.6934], ["N", 0.296, 0.3016, 0.9057], ["Zr", 0.2977, 0.6767, 0.7808], ["Zr", 0.3667, 0.4077, 0.7501], ["N", 0.2516, 0.5238, 0.7511], ["N", 0.8293, 0.3221, 0.7], ["La", 0.1458, 0.8478, 0.6656], ["La", 0.4544, 0.1796, 0.7943], ["La", 0.1678, 0.1589, 0.6926], ["O", 0.6654, 0.3214, 0.6476], ["N", 0.5124, 0.5134, 0.9559], ["O", 0.0763, 0.3908, 0.9064], ["O", 0.7035, 0.8179, 0.961], ["N", 0.6389, 0.9551, 0.9138], ["N", 0.5829, 0.621, 0.7433], ["Zr", 0.9572, 0.2568, 0.869], ["Zr", 0.1232, 0.2542, 0.929], ["La", 0.1359, 0.5812, 0.9403], ["O", 0.8231, 0.1446, 0.6459], ["O", 0.5082, 0.3297, 0.7537], ["N", 0.1612, 0.3161, 0.6466], ["Zr", 0.6635, 0.1558, 0.6765], ["La", 0.7535, 0.6029, 0.9458], ["O", 0.5272, 0.0509, 0.9608], ["O", 0.3306, 0.1646, 0.9593], ["O", 0.6007, 0.8203, 0.856], ["N", 0.3243, 0.6575, 0.6444], ["N", 0.5195, 0.1762, 0.7023], ["Zr", 0.3238, 0.4884, 0.6648], ["Zr", 0.5537, 0.3788, 0.8681], ["O", 0.8247, 0.1036, 0.8393], ["O", 0.5711, 0.0808, 0.8182], ["Zr", 0.3507, 0.9907, 0.7258], ["N", 0.3223, 0.5818, 0.8203], ["N", 0.9838, 0.1048, 0.896], ["O", 0.1668, 0.236, 0.7394], ["Zr", 0.3281, 0.3911, 0.823], ["Zr", 0.7622, 0.1445, 0.7965], ["O", 0.3383, 0.8521, 0.6893], ["La", 0.3697, 0.9533, 0.9256], ["N", 0.6589, 0.8238, 0.6458], ["O", 0.923, 0.4778, 0.9617], ["N", 0.396, 0.3969, 0.6999], ["Zr", 0.6092, 0.6145, 0.7019], ["Zr", 0.0586, 0.9194, 0.9296], ["Zr", 0.9951, 0.3187, 0.6673], ["O", 0.913, 0.3378, 0.7917], ["La", 0.6866, 0.8876, 0.7435], ["O", 0.8395, 0.15, 0.9595], ["O", 0.8093, 0.5157, 0.7624], ["O", 0.6403, 0.3567, 0.961], ["Zr", 0.1902, 0.1323, 0.8716], ["Zr", 0.8156, 0.9872, 0.9328], ["O", 0.2738, 0.0187, 0.7654], ["O", 0.9517, 0.141, 0.6959], ["O", 0.6505, 0.1843, 0.7626], ["O", 0.6421, 0.4846, 0.9063], ["La", 0.0368, 0.7463, 0.7478], ["N", 0.3141, 0.8021, 0.7448], ["N", 0.0261, 0.0521, 0.9557], ["O", 0.7433, 0.7187, 0.8194], ["O", 0.3347, 0.1581, 0.6491], ["O", 0.4935, 0.48, 0.6455], ["O", 0.8893, 0.6714, 0.6472], ["O", 0.1593, 0.3089, 0.8508], ["O", 0.5308, 0.7994, 0.7868], ["La", 0.2443, 0.5559, 0.8679], ["O", 0.8526, 0.8119, 0.9141], ["O", 0.5162, 0.0097, 0.644], ["N", 0.1674, 0.9499, 0.7076], ["O", 0.4444, 0.6743, 0.6959], ["La", 0.9179, 0.5138, 0.8169], ["O", 0.9995, 0.9818, 0.6482], ["Zr", 0.4533, 0.3218, 0.9336], ["Zr", 0.8697, 0.5153, 0.6754], ["La", 0.0503, 0.0425, 0.7837], ["O", 0.3724, 0.233, 0.8446], ["O", 0.0553, 0.0139, 0.8379], ["La", 0.0029, 0.3065, 0.7416], ["O", 0.3585, 0.7081, 0.9612], ["O", 0.1134, 0.6722, 0.7902], ["O", 0.7786, 0.8163, 0.7018], ["O", 0.1658, 0.391, 0.9622], ["O", 0.052, 0.645, 0.7002], ["O", 0.7813, 0.2377, 0.8849], ["N", 0.8613, 0.0789, 0.7692], ["La", 0.7263, 0.2424, 0.933], ["Zr", 0.7123, 0.623, 0.776], ["N", 0.9745, 0.465, 0.6456], ["Zr", 0.6749, 0.3376, 0.7333], ["Zr", 0.8231, 0.956, 0.6704], ["N", 0.1348, 0.8148, 0.9537], ["O", 0.0171, 0.4602, 0.8537]]}, "definitions": "The barrier for holes is the channel's valence edge less the insulator's, and that for electrons is the insulator's conduction edge less the channel's. By our own rule, the glass's valence edge passes over one filled level for every 20 anions, which in oxides usually puts it 0.2 to 0.7 eV under the highest, and with nitrogen can put it further. Its conduction edge passes over up to as many empty levels that are spread over fewer than ten atoms.", "run_times": ["r²SCAN and HSE06 on the channel's crystal (4 atoms): 11 s on 16 vCPUs (Intel Xeon).", "melt, quench and vibrations of the glass with PET-MAD, 6 runs (98 atoms): 1,452 to 1,570 s each on 4 vCPUs (AMD EPYC).", "r²SCAN relaxation of the glass in the DFT code, 6 runs (98 atoms): 128 to 1,403 s each on 16 vCPUs (AMD EPYC, Intel Xeon).", "levels of the glass in the DFT code, once with HSE06 and twice with dielectric-dependent PBE0, 6 runs (98 atoms): 231 to 624 s each on 16 vCPUs (AMD EPYC, Intel Xeon).", "melt and quench of the insulator on the channel with PET-MAD, 10 runs (278 atoms): 641 to 1,676 s each on 16 vCPUs (AMD EPYC, Intel Xeon).", "r²SCAN relaxation of the stack in the DFT code, 10 runs (368 atoms): 458 to 799 s each on 16 vCPUs (AMD EPYC, Intel Xeon)."]}